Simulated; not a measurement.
{"material": "HfRh₃ on ZnSe(001)", "family": "metallic compounds on III–V and II–VI semiconductors", "design": {"semiconductor": "ZnSe", "face": "(001)", "contact": "HfRh3"}, "name": "HfRh₃ on ZnSe(001)", "semiconductor": "ZnSe", "semiconductor_face": "(001)", "contact": "HfRh3", "contact_structure": "relaxed from COD 1537856", "contact_space_group": "Pm-3m", "spin": "none, so any magnetic order is left out", "terminating_element": null, "segregated_element": null, "method": "Periodic cells of alternating semiconductor and contact, each with two interfaces and its own orientation of the contact, which takes the strain. The learned potential PET-MAD chose each cell's endings and arrangement. Our DFT code then relaxed all but the semiconductor's middle in r²SCAN (PAW, 480 eV). A barrier joins r²SCAN's Fermi level to the bulk's HSE06 band edges through the electrostatic potential in that middle, with spin–orbit coupling in the valence edge. It and the interface energy are means of the cell's two interfaces. The interface energy is against the bulk semiconductor and the strained contact, whose strain energy is the learned potential's, at the chemical potentials given, which are in the middle of any range that is left free, and against the pure element for any added atoms. That with no reservoir has each cell at the potentials that favour it least, of those that the two crystals allow. A relaxation has settled once its forces are under 0.12 eV/Å and the next step promises under 0.03 eV, or once they are under 0.35 eV/Å and two steps have gained under 0.03 eV.", "check_against_measurements": {"summary": "This method failed its comparison with measurements on such contacts. Against 47 published barriers of cleanly laid contacts on III–V crystals, nearly all pure metals and two on an antimony-covered face, it was 0.30 eV off (root mean square), and 0.19 eV too low on average. The difference between two contacts on one crystal was 0.22 eV off, which is worse than the 0.17 eV of predicting none, though the difference between two semiconductors under one metal did beat that. These compounds, the ordered alloys and interface energies are unchecked. So these values are this method's, and aren't known to be a real contact's.", "properties": {}}, "notes": ["every interface is clean and at 0 K; the search lets the outer 3 to 4 Å of each crystal mix, which for a reactive metal can take up most or all of the contact, as that may be only 11 Å thick", "the search is short and can miss the lowest arrangement, and the barriers have no image lowering or band bending", "the k-mesh is shifted to leave out the zone's centre, so states at a band's very edge aren't sampled; a negative barrier means that the Fermi level lies in the band, and its size is rough", "VASP supplied the band edges' small steps from the k-mesh to the true extrema, and the spin–orbit shift", "the comparison with measurements above has no II–VI crystal; in a separate one, electron barriers on ZnS, ZnTe and CdTe were nearly 0.4 eV too low"], "caution": "Some of these results are doubtful; see the notes after them.", "electron_barrier_eV": 0.35, "hole_barrier_eV": 1.94, "hse06_band_gap_eV": 2.29, "interface_energy_J_per_m2": 0.48, "interface_energy_with_no_reservoir_J_per_m2": 1.66, "values_are": "means over the cells", "cells_without_a_result": 0, "barrier_standard_error_eV": 0.3, "barrier_standard_error_is": "from these cells' scatter", "chemical_potentials_against_the_elements_eV": {"Zn": -0.85, "Se": -0.85, "Hf": -1.56, "Rh": -0.52}, "cells": [{"contact_face": "(100)", "contact_strains_percent": [2.3, 2.3], "area_angstrom2": 64.2, "formula": "Hf16Rh39Se37Zn32", "electron_barrier_eV": 0.05, "hole_barrier_eV": 2.24, "interface_energy_J_per_m2": 0.4, "rough_electron_barriers_at_the_semiconductors_upper_and_lower_faces_from_the_field_in_its_middle_eV": [0.16, -0.05], "k_mesh": [4, 4, 1], "largest_force_eV_per_angstrom": 0.062, "relaxation_settled": true, "thickest_mixed_layer_angstrom": 0.7, "contact_atoms": 55, "contact_atoms_over_3.6_angstrom_from_the_semiconductors": 35, "structure_from_the_learned_potential": {"lattice_angstrom": [[8.015, 0.0, 0.0], [0.0, 8.015, 0.0], [1.998, 2.006, 38.103]], "species": ["Rh", "Rh", "Rh", "Rh", "Rh", "Rh", "Rh", "Rh", "Hf", "Hf", "Hf", "Hf", "Rh", "Rh", "Rh", "Rh", "Se", "Se", "Se", "Se", "Zn", "Zn", "Zn", "Zn", "Se", "Se", "Se", "Se", "Zn", "Zn", "Zn", "Zn", "Se", "Se", "Se", "Se", "Zn", "Zn", "Zn", "Zn", "Se", "Se", "Se", "Se", "Zn", "Zn", "Zn", "Zn", "Se", "Se", "Se", "Se", "Zn", "Zn", "Zn", "Zn", "Se", "Se", "Se", "Se", "Zn", "Zn", "Zn", "Zn", "Se", "Se", "Se", "Se", "Zn", "Zn", "Zn", "Zn", "Se", "Se", "Se", "Se", "Zn", "Zn", "Zn", "Zn", "Se", "Se", "Se", "Se", "Rh", "Rh", "Rh", "Hf", "Hf", "Hf", "Hf", "Se", "Rh", "Rh", "Rh", "Rh", "Rh", "Rh", "Rh", "Rh", "Hf", "Hf", "Hf", "Hf", "Rh", "Rh", "Rh", "Rh", "Rh", "Rh", "Rh", "Rh", "Rh", "Rh", "Rh", "Rh", "Hf", "Hf", "Hf", "Hf", "Rh", "Rh", "Rh", "Rh"], "cartesian_positions_angstrom": [[6.017, 4.01, -15.161], [2.01, 0.003, -15.16], [6.016, 8.017, -15.159], [2.009, 4.01, -15.161], [4.012, 6.015, -15.133], [4.012, 2.006, -15.133], [0.004, 6.014, -15.132], [0.004, 2.007, -15.132], [2.006, 6.017, -13.423], [6.013, 2.01, -13.423], [2.006, 2.008, -13.423], [6.013, 6.015, -13.423], [4.011, 0.005, -13.152], [0.004, 0.005, -13.152], [4.012, 4.012, -13.153], [0.004, 4.012, -13.152], [4.008, 6.016, -11.435], [0.001, 2.009, -11.435], [4.008, 2.01, -11.435], [0.001, 6.017, -11.435], [2.002, 6.013, -9.889], [2.002, 2.006, -9.889], [6.009, 2.006, -9.888], [6.009, 6.013, -9.888], [2.005, 8.017, -8.531], [2.005, 4.01, -8.531], [6.012, 8.017, -8.531], [6.013, 4.01, -8.531], [4.009, 0.002, -7.074], [4.009, 4.009, -7.074], [0.002, 0.002, -7.074], [0.002, 4.009, -7.074], [4.007, 6.012, -5.692], [4.007, 2.005, -5.692], [0.0, 6.012, -5.692], [0.0, 2.005, -5.692], [6.011, 2.004, -4.25], [6.011, 6.011, -4.25], [2.004, 2.004, -4.25], [2.004, 6.011, -4.25], [6.011, 4.007, -2.834], [6.011, 8.014, -2.834], [2.004, 4.007, -2.834], [2.004, 8.014, -2.834], [0.0, 8.014, -1.417], [0.0, 4.007, -1.417], [4.007, 8.014, -1.417], [4.007, 4.007, -1.417], [0.0, 2.004, 0.0], [0.0, 6.011, 0.0], [4.007, 2.004, 0.0], [4.007, 6.011, 0.0], [2.004, 6.011, 1.417], [2.004, 2.004, 1.417], [6.011, 6.011, 1.417], [6.011, 2.004, 1.417], [2.004, 8.014, 2.834], [2.004, 4.007, 2.834], [6.011, 8.014, 2.834], [6.011, 4.007, 2.834], [4.007, 4.007, 4.25], [4.007, 8.014, 4.25], [0.0, 4.007, 4.25], [0.0, 0.0, 4.25], [3.988, 6.01, 5.681], [4.002, 2.003, 5.694], [0.014, 6.011, 5.681], [-0.0, 2.003, 5.694], [6.009, 6.01, 7.03], [6.008, 2.003, 7.08], [2.001, 2.003, 7.089], [2.001, 6.01, 7.096], [6.007, 7.983, 8.491], [6.007, 4.036, 8.49], [2.002, -0.001, 8.558], [2.0, 4.005, 8.558], [7.982, 0.024, 9.888], [4.032, 3.984, 9.889], [7.981, 3.982, 9.89], [4.033, 0.026, 9.89], [4.203, 2.005, 11.372], [7.826, 2.0, 11.373], [0.01, 6.009, 11.467], [4.001, 6.01, 11.468], [2.005, 6.014, 13.181], [6.012, 6.014, 13.202], [6.013, 2.005, 13.223], [7.948, 7.995, 13.461], [4.067, 4.027, 13.461], [4.068, 7.996, 13.461], [7.947, 4.029, 13.462], [2.005, 2.007, 13.913], [4.004, 6.013, 15.183], [0.002, 6.013, 15.184], [6.009, 4.014, 15.223], [6.009, -0.002, 15.224], [2.002, 7.946, 15.236], [2.002, 4.083, 15.238], [4.083, 2.005, 15.247], [7.939, 2.005, 15.248], [-0.005, 4.024, 17.216], [-0.004, -0.006, 17.217], [4.006, 4.024, 17.217], [4.006, -0.006, 17.218], [2.004, 6.014, 17.183], [2.004, 2.008, 17.178], [6.01, 6.014, 17.156], [6.011, 2.007, 17.194], [2.002, 4.006, 19.095], [2.003, 0.01, 19.094], [6.01, 4.014, 19.095], [6.01, 0.001, 19.094], [-0.002, 6.015, 19.107], [0.004, 2.008, 19.104], [4.009, 6.015, 19.107], [4.003, 2.008, 19.104], [-0.003, 4.013, 20.996], [-0.002, 0.009, 20.996], [4.003, 4.013, 20.996], [4.003, 0.009, 20.996], [2.004, 6.016, 21.029], [2.003, 2.009, 21.036], [6.011, 6.016, 21.032], [6.011, 2.009, 21.029]]}, "structure_relaxed_in_r2scan": {"lattice_angstrom": [[8.015, 0.0, 0.0], [0.0, 8.015, 0.0], [1.996, 2.001, 38.059]], "species": ["Rh", "Rh", "Rh", "Rh", "Rh", "Rh", "Rh", "Rh", "Hf", "Hf", "Hf", "Hf", "Rh", "Rh", "Rh", "Rh", "Se", "Se", "Se", "Se", "Zn", "Zn", "Zn", "Zn", "Se", "Se", "Se", "Se", "Zn", "Zn", "Zn", "Zn", "Se", "Se", "Se", "Se", "Zn", "Zn", "Zn", "Zn", "Se", "Se", "Se", "Se", "Zn", "Zn", "Zn", "Zn", "Se", "Se", "Se", "Se", "Zn", "Zn", "Zn", "Zn", "Se", "Se", "Se", "Se", "Zn", "Zn", "Zn", "Zn", "Se", "Se", "Se", "Se", "Zn", "Zn", "Zn", "Zn", "Se", "Se", "Se", "Se", "Zn", "Zn", "Zn", "Zn", "Se", "Se", "Se", "Se", "Rh", "Rh", "Rh", "Hf", "Hf", "Hf", "Hf", "Se", "Rh", "Rh", "Rh", "Rh", "Rh", "Rh", "Rh", "Rh", "Hf", "Hf", "Hf", "Hf", "Rh", "Rh", "Rh", "Rh", "Rh", "Rh", "Rh", "Rh", "Rh", "Rh", "Rh", "Rh", "Hf", "Hf", "Hf", "Hf", "Rh", "Rh", "Rh", "Rh"], "cartesian_positions_angstrom": [[6.015, 4.012, -15.144], [2.005, 0.005, -15.144], [6.015, 8.02, -15.144], [2.005, 4.012, -15.144], [4.01, 6.016, -15.107], [4.01, 2.008, -15.107], [0.003, 6.016, -15.11], [0.003, 2.008, -15.11], [2.005, 6.017, -13.423], [6.015, 2.008, -13.423], [2.005, 2.008, -13.423], [6.015, 6.017, -13.423], [4.01, 0.005, -13.133], [0.002, 0.005, -13.132], [4.01, 4.012, -13.136], [0.003, 4.012, -13.132], [4.009, 6.015, -11.415], [0.002, 2.009, -11.412], [4.009, 2.01, -11.415], [0.002, 6.016, -11.412], [2.006, 6.014, -9.925], [2.005, 2.007, -9.925], [6.012, 2.007, -9.925], [6.012, 6.014, -9.925], [2.005, 8.018, -8.518], [2.005, 4.011, -8.518], [6.011, 8.018, -8.518], [6.012, 4.011, -8.518], [4.008, 0.002, -7.094], [4.008, 4.009, -7.095], [0.001, 0.002, -7.095], [0.001, 4.009, -7.095], [4.007, 6.012, -5.67], [4.007, 2.006, -5.67], [0.0, 6.013, -5.67], [0.0, 2.005, -5.67], [6.011, 2.004, -4.25], [6.011, 6.011, -4.25], [2.004, 2.004, -4.25], [2.004, 6.011, -4.25], [6.011, 4.007, -2.834], [6.011, 8.014, -2.834], [2.004, 4.007, -2.834], [2.004, 8.014, -2.834], [0.0, 8.014, -1.417], [0.0, 4.007, -1.417], [4.007, 8.014, -1.417], [4.007, 4.007, -1.417], [0.0, 2.004, 0.0], [0.0, 6.011, 0.0], [4.007, 2.004, 0.0], [4.007, 6.011, 0.0], [2.004, 6.011, 1.417], [2.004, 2.004, 1.417], [6.011, 6.011, 1.417], [6.011, 2.004, 1.417], [2.004, 8.014, 2.834], [2.004, 4.007, 2.834], [6.011, 8.014, 2.834], [6.011, 4.007, 2.834], [4.007, 4.007, 4.25], [4.007, 8.014, 4.25], [0.0, 4.007, 4.25], [0.0, 0.0, 4.25], [3.985, 6.011, 5.657], [4.001, 2.004, 5.675], [0.018, 6.011, 5.657], [0.003, 2.004, 5.675], [6.009, 6.01, 7.036], [6.008, 2.003, 7.104], [2.001, 2.003, 7.115], [2.001, 6.01, 7.118], [6.006, 7.978, 8.472], [6.006, 4.043, 8.473], [2.0, -0.004, 8.548], [1.999, 4.01, 8.548], [7.978, 0.018, 9.922], [4.034, 3.989, 9.923], [7.978, 3.988, 9.923], [4.034, 0.018, 9.923], [4.206, 2.003, 11.338], [7.809, 2.002, 11.339], [0.005, 6.01, 11.453], [3.993, 6.011, 11.453], [1.999, 6.012, 13.184], [6.006, 6.012, 13.181], [6.006, 2.005, 13.187], [7.932, 7.995, 13.479], [4.078, 4.028, 13.479], [4.079, 7.996, 13.479], [7.933, 4.029, 13.48], [1.999, 2.006, 13.849], [4.003, 6.012, 15.18], [-0.006, 6.012, 15.181], [6.006, 4.001, 15.221], [6.006, 0.009, 15.221], [1.999, 7.979, 15.25], [1.999, 4.046, 15.251], [4.051, 2.005, 15.257], [7.961, 2.005, 15.256], [-0.012, 4.027, 17.23], [-0.012, -0.016, 17.23], [4.009, 4.027, 17.23], [4.009, -0.016, 17.23], [1.999, 6.013, 17.143], [1.999, 2.005, 17.161], [6.006, 6.012, 17.138], [6.006, 2.005, 17.171], [1.999, 4.006, 19.087], [1.999, 0.005, 19.087], [6.006, 4.01, 19.087], [6.006, 0.002, 19.087], [-0.008, 6.013, 19.084], [-0.002, 2.006, 19.093], [4.006, 6.013, 19.084], [3.999, 2.006, 19.093], [-0.005, 4.011, 20.97], [-0.005, 0.001, 20.97], [4.001, 4.011, 20.97], [4.002, 0.001, 20.97], [1.999, 6.013, 21.0], [1.999, 2.006, 20.999], [6.006, 6.013, 21.002], [6.006, 2.006, 21.002]]}}, {"contact_face": "(100)", "contact_strains_percent": [2.3, 2.3], "area_angstrom2": 80.3, "formula": "Hf20Rh49Se48Zn40", "electron_barrier_eV": 0.64, "hole_barrier_eV": 1.65, "interface_energy_J_per_m2": 0.56, "rough_electron_barriers_at_the_semiconductors_upper_and_lower_faces_from_the_field_in_its_middle_eV": [0.47, 0.81], "k_mesh": [4, 4, 1], "largest_force_eV_per_angstrom": 0.119, "relaxation_settled": true, "thickest_mixed_layer_angstrom": 0.7, "contact_atoms": 69, "contact_atoms_over_3.6_angstrom_from_the_semiconductors": 42, "structure_from_the_learned_potential": {"lattice_angstrom": [[4.007, 8.015, 0.0], [-8.015, 4.007, 0.0], [2.121, -0.417, 38.537]], "species": ["Rh", "Rh", "Rh", "Rh", "Rh", "Rh", "Rh", "Rh", "Rh", "Rh", "Se", "Hf", "Hf", "Rh", "Hf", "Hf", "Rh", "Rh", "Hf", "Rh", "Se", "Se", "Se", "Se", "Se", "Se", "Zn", "Zn", "Zn", "Zn", "Zn", "Se", "Se", "Se", "Se", "Se", "Zn", "Zn", "Zn", "Zn", "Zn", "Se", "Se", "Se", "Se", "Se", "Zn", "Zn", "Zn", "Zn", "Zn", "Se", "Se", "Se", "Se", "Se", "Zn", "Zn", "Zn", "Zn", "Zn", "Se", "Se", "Se", "Se", "Se", "Zn", "Zn", "Zn", "Zn", "Zn", "Se", "Se", "Se", "Se", "Se", "Zn", "Zn", "Zn", "Zn", "Zn", "Se", "Se", "Se", "Se", "Se", "Zn", "Zn", "Zn", "Zn", "Zn", "Se", "Se", "Se", "Se", "Se", "Zn", "Zn", "Zn", "Zn", "Zn", "Se", "Se", "Se", "Se", "Se", "Se", "Rh", "Rh", "Rh", "Rh", "Rh", "Hf", "Hf", "Hf", "Hf", "Hf", "Rh", "Rh", "Rh", "Rh", "Rh", "Rh", "Rh", "Rh", "Rh", "Rh", "Hf", "Hf", "Hf", "Hf", "Hf", "Rh", "Rh", "Rh", "Rh", "Rh", "Rh", "Rh", "Rh", "Rh", "Rh", "Rh", "Rh", "Rh", "Rh", "Rh", "Hf", "Hf", "Hf", "Hf", "Hf", "Rh", "Rh", "Rh", "Rh", "Rh"], "cartesian_positions_angstrom": [[-1.823, 4.137, -15.46], [1.017, 3.734, -15.424], [-4.623, 4.578, -15.435], [-4.218, 7.339, -15.387], [-2.232, 1.314, -15.394], [-1.414, 6.934, -15.38], [1.421, 6.59, -15.368], [-1.044, 9.644, -15.366], [-7.466, 4.973, -15.374], [-3.847, 10.131, -15.346], [-6.205, 3.379, -13.946], [-3.427, 2.869, -13.67], [-0.152, 5.359, -13.636], [-0.617, 2.593, -13.574], [-5.826, 6.283, -13.538], [-2.708, 8.344, -13.497], [-3.021, 5.674, -13.563], [-5.426, 8.922, -13.523], [2.925, 7.833, -13.452], [0.181, 8.134, -13.276], [-1.835, 4.105, -12.018], [-4.134, 10.01, -11.534], [0.041, 1.518, -11.426], [-3.978, 6.527, -11.405], [-0.116, 9.796, -11.349], [0.2, 6.504, -11.286], [-5.99, 5.983, -9.99], [-2.123, 9.96, -9.965], [-1.909, 6.084, -9.924], [-2.026, 1.944, -9.933], [2.1, 6.032, -9.843], [-5.989, 3.978, -8.585], [1.966, 3.974, -8.554], [-1.994, 4.01, -8.547], [-2.044, 8.042, -8.458], [2.051, 8.021, -8.429], [-3.989, 3.998, -7.111], [-4.057, 8.0, -7.072], [-0.021, 4.006, -7.086], [-0.001, 8.028, -7.067], [-7.954, 4.021, -7.062], [0.001, 10.032, -5.674], [-4.016, 5.991, -5.683], [-4.008, 10.015, -5.676], [0.011, 2.015, -5.668], [-0.003, 6.009, -5.679], [2.004, 6.011, -4.25], [-2.004, 2.004, -4.25], [-2.004, 6.011, -4.25], [-2.004, 10.018, -4.25], [-6.011, 6.011, -4.25], [2.004, 8.014, -2.834], [-2.004, 4.007, -2.834], [-2.004, 8.014, -2.834], [-6.011, 4.007, -2.834], [-6.011, 8.014, -2.834], [-4.007, 8.014, -1.417], [0.0, 0.0, -1.417], [0.0, 4.007, -1.417], [0.0, 8.014, -1.417], [-4.007, 4.007, -1.417], [-4.007, 10.018, 0.0], [0.0, 2.004, 0.0], [0.0, 6.011, 0.0], [0.0, 10.018, 0.0], [-4.007, 6.011, 0.0], [-2.004, 6.011, 1.417], [-2.004, 10.018, 1.417], [-6.011, 6.011, 1.417], [2.004, 6.011, 1.417], [-2.004, 2.004, 1.417], [-2.004, 8.014, 2.834], [-6.011, 4.007, 2.834], [-6.011, 8.014, 2.834], [2.004, 8.014, 2.834], [-2.004, 4.007, 2.834], [0.0, 4.007, 4.25], [0.0, 8.014, 4.25], [-4.007, 4.007, 4.25], [-4.007, 8.014, 4.25], [0.0, 0.0, 4.25], [-0.038, 6.024, 5.682], [-0.016, 10.009, 5.688], [-4.01, 6.011, 5.672], [-3.996, 10.022, 5.695], [0.03, 1.992, 5.676], [-1.988, 1.969, 7.03], [1.98, 6.055, 7.04], [-5.982, 6.021, 7.09], [-2.044, 6.012, 7.098], [-2.002, 9.996, 7.125], [1.986, 4.068, 8.459], [-1.943, 3.954, 8.459], [-5.959, 4.017, 8.549], [1.998, 8.023, 8.545], [-2.031, 7.982, 8.608], [-3.904, 3.563, 9.827], [-7.984, 4.068, 9.898], [-4.084, 8.365, 9.879], [0.033, 3.968, 9.942], [0.039, 7.936, 10.012], [0.04, 1.964, 11.38], [-0.778, 9.808, 11.391], [0.254, 5.941, 11.466], [-4.259, 10.335, 11.646], [-4.775, 7.122, 11.887], [-2.63, 4.198, 11.966], [-6.508, 6.114, 13.474], [2.327, 7.716, 13.539], [-0.966, 5.314, 13.556], [-4.084, 2.898, 13.555], [-3.336, 8.515, 13.532], [1.876, 4.965, 13.542], [-0.492, 8.1, 13.587], [-1.296, 2.485, 13.643], [-2.808, 11.379, 13.662], [-3.716, 5.715, 13.797], [-1.707, 9.706, 15.383], [0.298, 3.719, 15.417], [0.695, 6.51, 15.406], [1.1, 9.279, 15.412], [-0.075, 0.9, 15.425], [-4.506, 10.134, 15.418], [-2.098, 6.957, 15.446], [-4.96, 7.364, 15.469], [-5.3, 4.52, 15.498], [-2.487, 4.083, 15.503], [1.895, 4.932, 17.387], [-0.496, 8.127, 17.381], [-2.914, 11.32, 17.383], [-1.297, 2.503, 17.39], [-3.705, 5.736, 17.4], [-6.522, 6.134, 17.361], [-0.883, 5.324, 17.358], [-3.316, 8.541, 17.36], [2.312, 7.716, 17.354], [-4.109, 2.887, 17.369], [0.299, 3.719, 19.295], [-2.102, 6.933, 19.275], [-4.507, 10.133, 19.287], [1.102, 9.316, 19.285], [-5.31, 4.508, 19.275], [-4.916, 7.332, 19.292], [0.705, 6.526, 19.288], [-1.704, 9.723, 19.285], [-0.103, 0.904, 19.286], [-2.503, 4.111, 19.286], [1.907, 4.935, 21.185], [-0.505, 8.127, 21.18], [-2.901, 11.327, 21.182], [-1.312, 2.505, 21.178], [-3.719, 5.722, 21.15], [-6.513, 6.102, 21.201], [-0.908, 5.338, 21.198], [-3.296, 8.543, 21.216], [2.304, 7.716, 21.227], [-4.115, 2.897, 21.218]]}, "structure_relaxed_in_r2scan": {"lattice_angstrom": [[4.007, 8.015, 0.0], [-8.015, 4.007, 0.0], [2.119, -0.423, 38.536]], "species": ["Rh", "Rh", "Rh", "Rh", "Rh", "Rh", "Rh", "Rh", "Rh", "Rh", "Se", "Hf", "Hf", "Rh", "Hf", "Hf", "Rh", "Rh", "Hf", "Rh", "Se", "Se", "Se", "Se", "Se", "Se", "Zn", "Zn", "Zn", "Zn", "Zn", "Se", "Se", "Se", "Se", "Se", "Zn", "Zn", "Zn", "Zn", "Zn", "Se", "Se", "Se", "Se", "Se", "Zn", "Zn", "Zn", "Zn", "Zn", "Se", "Se", "Se", "Se", "Se", "Zn", "Zn", "Zn", "Zn", "Zn", "Se", "Se", "Se", "Se", "Se", "Zn", "Zn", "Zn", "Zn", "Zn", "Se", "Se", "Se", "Se", "Se", "Zn", "Zn", "Zn", "Zn", "Zn", "Se", "Se", "Se", "Se", "Se", "Zn", "Zn", "Zn", "Zn", "Zn", "Se", "Se", "Se", "Se", "Se", "Zn", "Zn", "Zn", "Zn", "Zn", "Se", "Se", "Se", "Se", "Se", "Se", "Rh", "Rh", "Rh", "Rh", "Rh", "Hf", "Hf", "Hf", "Hf", "Hf", "Rh", "Rh", "Rh", "Rh", "Rh", "Rh", "Rh", "Rh", "Rh", "Rh", "Hf", "Hf", "Hf", "Hf", "Hf", "Rh", "Rh", "Rh", "Rh", "Rh", "Rh", "Rh", "Rh", "Rh", "Rh", "Rh", "Rh", "Rh", "Rh", "Rh", "Hf", "Hf", "Hf", "Hf", "Hf", "Rh", "Rh", "Rh", "Rh", "Rh"], "cartesian_positions_angstrom": [[-1.824, 4.129, -15.444], [1.035, 3.735, -15.434], [-4.643, 4.552, -15.457], [-4.216, 7.335, -15.396], [-2.223, 1.296, -15.391], [-1.424, 6.959, -15.391], [1.431, 6.591, -15.385], [-1.059, 9.664, -15.394], [-7.452, 4.957, -15.394], [-3.832, 10.16, -15.38], [-6.202, 3.372, -13.922], [-3.427, 2.842, -13.684], [-0.139, 5.363, -13.66], [-0.601, 2.599, -13.542], [-5.833, 6.306, -13.548], [-2.722, 8.335, -13.516], [-3.029, 5.665, -13.538], [-5.408, 8.941, -13.502], [2.905, 7.828, -13.478], [0.171, 8.126, -13.24], [-1.84, 4.107, -12.036], [-4.163, 10.005, -11.527], [0.024, 1.496, -11.407], [-3.947, 6.539, -11.388], [-0.113, 9.812, -11.328], [0.186, 6.489, -11.263], [-5.984, 5.988, -10.02], [-2.138, 9.96, -9.989], [-1.898, 6.077, -9.93], [-2.027, 1.952, -9.948], [2.086, 6.019, -9.847], [-5.996, 3.983, -8.575], [1.97, 3.965, -8.531], [-1.995, 4.012, -8.52], [-2.043, 8.044, -8.447], [2.046, 8.024, -8.421], [-3.997, 3.998, -7.119], [-4.055, 8.001, -7.076], [-0.021, 4.004, -7.086], [-0.001, 8.03, -7.076], [-7.958, 4.022, -7.073], [0.0, 10.032, -5.659], [-4.017, 5.993, -5.669], [-4.007, 10.018, -5.663], [0.011, 2.011, -5.652], [-0.003, 6.012, -5.666], [2.004, 6.011, -4.25], [-2.004, 2.004, -4.25], [-2.004, 6.011, -4.25], [-2.004, 10.018, -4.25], [-6.011, 6.011, -4.25], [2.004, 8.014, -2.834], [-2.004, 4.007, -2.834], [-2.004, 8.014, -2.834], [-6.011, 4.007, -2.834], [-6.011, 8.014, -2.834], [-4.007, 8.014, -1.417], [0.0, 0.0, -1.417], [0.0, 4.007, -1.417], [0.0, 8.014, -1.417], [-4.007, 4.007, -1.417], [-4.007, 10.018, 0.0], [0.0, 2.004, 0.0], [0.0, 6.011, 0.0], [0.0, 10.018, 0.0], [-4.007, 6.011, 0.0], [-2.004, 6.011, 1.417], [-2.004, 10.018, 1.417], [-6.011, 6.011, 1.417], [2.004, 6.011, 1.417], [-2.004, 2.004, 1.417], [-2.004, 8.014, 2.834], [-6.011, 4.007, 2.834], [-6.011, 8.014, 2.834], [2.004, 8.014, 2.834], [-2.004, 4.007, 2.834], [0.0, 4.007, 4.25], [0.0, 8.014, 4.25], [-4.007, 4.007, 4.25], [-4.007, 8.014, 4.25], [0.0, 0.0, 4.25], [-0.036, 6.024, 5.67], [-0.01, 10.01, 5.676], [-4.008, 6.012, 5.659], [-3.992, 10.024, 5.682], [0.037, 1.993, 5.667], [-1.981, 1.975, 7.038], [1.982, 6.052, 7.046], [-5.974, 6.023, 7.106], [-2.045, 6.023, 7.107], [-1.998, 9.994, 7.136], [2.0, 4.07, 8.453], [-1.943, 3.964, 8.443], [-5.938, 4.017, 8.545], [2.004, 8.023, 8.522], [-2.025, 7.989, 8.6], [-3.892, 3.545, 9.864], [-7.973, 4.076, 9.9], [-4.068, 8.38, 9.915], [0.039, 3.984, 9.955], [0.064, 7.943, 10.048], [0.019, 1.982, 11.348], [-0.812, 9.795, 11.382], [0.294, 5.944, 11.468], [-4.236, 10.363, 11.65], [-4.783, 7.123, 11.89], [-2.639, 4.205, 11.967], [-6.537, 6.105, 13.433], [2.338, 7.67, 13.448], [-0.969, 5.324, 13.52], [-4.085, 2.895, 13.516], [-3.37, 8.524, 13.46], [1.868, 4.956, 13.59], [-0.496, 8.101, 13.613], [-1.303, 2.471, 13.654], [-2.81, 11.385, 13.686], [-3.724, 5.713, 13.81], [-1.704, 9.704, 15.39], [0.305, 3.711, 15.417], [0.696, 6.508, 15.413], [1.107, 9.268, 15.416], [-0.098, 0.892, 15.428], [-4.516, 10.128, 15.421], [-2.095, 6.966, 15.445], [-4.965, 7.368, 15.458], [-5.324, 4.503, 15.506], [-2.488, 4.078, 15.482], [1.892, 4.922, 17.395], [-0.498, 8.123, 17.382], [-2.922, 11.312, 17.388], [-1.299, 2.502, 17.388], [-3.708, 5.727, 17.389], [-6.531, 6.131, 17.362], [-0.891, 5.317, 17.35], [-3.328, 8.537, 17.36], [2.307, 7.708, 17.36], [-4.104, 2.89, 17.363], [0.298, 3.718, 19.291], [-2.106, 6.923, 19.264], [-4.52, 10.125, 19.291], [1.104, 9.321, 19.274], [-5.307, 4.507, 19.264], [-4.921, 7.322, 19.289], [0.701, 6.516, 19.283], [-1.711, 9.722, 19.275], [-0.099, 0.906, 19.281], [-2.494, 4.108, 19.282], [1.904, 4.923, 21.197], [-0.506, 8.11, 21.161], [-2.912, 11.327, 21.163], [-1.292, 2.495, 21.179], [-3.716, 5.727, 21.147], [-6.51, 6.103, 21.202], [-0.912, 5.329, 21.203], [-3.295, 8.538, 21.197], [2.299, 7.714, 21.209], [-4.121, 2.888, 21.199]]}}], "notes_on_the_results": {"notes": ["in cells 1 and 2 the two interfaces together are rich in the semiconductor's anions, as the search could choose among a face's endings and add atoms; a real contact with fewer to draw on could have another barrier", "at electron barriers under 0.22 eV the Fermi level is inside r²SCAN's own conduction band, whose electrons may hold the barrier up", "the search could add or remove atoms at the chemical potentials given, as if from a reservoir, and the interface energy includes what that gained; had the two crystals been their only source, with pure elements left over, the same cells would give 1.66 J/m², or less if those elements reacted in turn", "the calculated gap is 0.2 to 0.4 eV narrower than the measured one"]}, "run_times": ["structure search with the learned potential PET-MAD, 3 runs (121 to 157 atoms): 454 to 887 s each on 16 vCPUs (AMD EPYC, Intel Xeon).", "r²SCAN relaxation in our DFT code, 2 runs (124 to 157 atoms): 141 to 256 s each on 16 vCPUs (AMD EPYC).", "r²SCAN single point in our DFT code (124 atoms): 950 s on 16 vCPUs (AMD EPYC).", "r²SCAN single point in our DFT code (157 atoms): 289 s on 60 vCPUs (AMD EPYC)."]}